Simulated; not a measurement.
{"formula": "Ba8RhAg2", "space_group": "C2/m", "property": "Bader charges", "method": {"name": "r²SCAN+rVV10, with Bader's analysis of the density", "program": "our DFT code", "known_error": "In our tests on over 100 crystals, our DFT code's and VASP's mean charges of an element differed by 0.01 e in the median, and by about 0.3 e at most, in perchlorates, where our DFT code's match a calculation with all the electrons."}, "notes": ["Sites are numbered by element in the order of the structure's list, and are given only where an element's atoms differ by 0.05 e or more.", "A Bader charge is not an oxidation state: in a salt it's usually smaller, and in an alloy it also counts how the atoms share the space.", "Our own script averages the atoms' charges, and gives any maximum of the density on a bond between two like atoms of a non-metal or metalloid to those atoms.", "Electrons between the atoms, as in an electride, count as an atom's unless the density has a maximum there.", "The remaining notes are on the crystal's structure and ground state.", "r²SCAN+rVV10 can give a metal moments that are too large, or that the real one lacks, and can choose the wrong order."], "caution": "The crystal's structure or ground state is in some doubt; see the notes after the results.", "values": {"mean_charges_e": {"Ba": 0.58, "Rh": -1.92, "Ag": -1.35}, "charges_of_unlike_sites_e": {"Ba1": 0.6, "Ba2": 0.5, "Ba3": 0.6}, "mean_basin_volumes_Å3": {"Ba": 51.6, "Rh": 41.2, "Ag": 45.2}}, "structure": {"cell": {"a": 15.204, "b": 8.357, "c": 8.573, "beta": 91.09}, "sites": [["Ba", "4i", 0.1953, 0, 0.8979], ["Ba", "4i", 0.2951, 0, 0.4079], ["Ba", "8j", 0.0381, 0.2469, 0.2402], ["Rh", "2a", 0, 0, 0], ["Ag", "4i", 0.0919, 0, 0.545]], "relaxed_in": "r²SCAN+rVV10", "starting_structure": "a calculated one from the Alexandria database"}, "ground_state": {"method": "r²SCAN+rVV10", "program": "our DFT code", "energy_above_hull_meV_per_atom": 43, "magnetic_order": "ferromagnetic", "kind_of_order_is_decided_in_this_method": false}, "notes_on_the_results": {"notes": ["The remaining notes are on the crystal's structure and ground state.", "The magnetic order is undecided, since no order with opposed spins was tried."]}, "run_times": {"this_property": ["Our DFT code, r²SCAN+rVV10 single point with Bader charges (11 atoms, 180 k-points, spin-polarised): 2.2 min on 16 vCPUs (AMD EPYC)."]}}